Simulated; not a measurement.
{"formula": "Tl2SrPuSe4", "space_group": "P2/m", "property": "electric field gradients and quadrupole couplings", "method": {"name": "r²SCAN+rVV10", "program": "dft", "known_error": "In our tests on 74 crystals, none a known magnet or with a U, 83 quadrupole couplings lay typically 10% from the measured ones, but small ones can be far off, and in four salts with nearly degenerate d orbitals Fe's Mössbauer splittings were mostly 1.6 to 3 times too large."}, "notes": ["The gradients are for atoms at rest. Vzz is the tensor's principal value of largest size. A coupling is the size of eQVzz/h, for the isotope's tabulated quadrupole moment Q (Stone, IAEA, INDC(NDS)-0833, 2021). A site's number counts its element's sites in the structure's order.", "Spin–orbit coupling is left out, which can move the gradients at and beside Tl and Pu. In our tests it moved some heavy elements' by next to nothing, and Bi's in Bi₂Se₃ by over half.", "We haven't compared a gradient at Tl1 and Tl2 with measurement, so the known error doesn't cover it.", "The gradients are those of the magnetic state, whose order, uneven filling of the orbitals or slight distortion can give a site a gradient or an asymmetry that the structure's symmetry forbids. Where it makes a site's atoms differ, the largest is given. An NQR line leaves out the hyperfine field of that order, which would split it.", "The remaining notes are on the crystal's structure and ground state.", "A partly filled 5f shell has several states in r²SCAN, and a calculation can end in one that is up to 0.1 eV per atom above the lowest, with another gap and another ranking of the magnetic orders.", "r²SCAN puts the filled 5f levels of plutonium too high and the empty ones too low, so the real gap may be much wider than r²SCAN's.", "r²SCAN+rVV10 can choose the wrong magnetic order, or give one to a crystal that really has none."], "caution": "The crystal's structure or ground state is in some doubt; see the notes after the results.", "structure": {"cell": {"a": 7.451, "b": 4.311, "c": 7.94, "beta": 108.14}, "sites": [["Tl", "1a", 0, 0, 0], ["Tl", "1e", 0.5, 0.5, 0], ["Sr", "1f", 0, 0.5, 0.5], ["Pu", "1g", 0.5, 0, 0.5], ["Se", "2m", 0.2655, 0, 0.7157], ["Se", "2n", 0.2829, 0.5, 0.29]], "relaxed_in": "r²SCAN+rVV10", "starting_structure": "a calculated one from the Alexandria database"}, "values": {"sites": {"Tl1": {"Vzz_1e21_V_per_m2": -4.11, "asymmetry": 0.21}, "Tl2": {"Vzz_1e21_V_per_m2": -5.08, "asymmetry": 0.45}, "Sr": {"Vzz_1e21_V_per_m2": 2.6, "asymmetry": 0.79, "Vzz_axis": "at 47° to its shortest bond (to Se)", "isotope": "87Sr", "quadrupole_coupling_size_MHz": 19.2, "highest_NQR_line_MHz": 3.03}, "Pu": {"Vzz_1e21_V_per_m2": null}, "Se1": {"Vzz_1e21_V_per_m2": 5.17, "asymmetry": 0.69}, "Se2": {"Vzz_1e21_V_per_m2": 6.31, "asymmetry": 0.63}}}, "ground_state": {"method": "r²SCAN+rVV10", "program": "dft", "energy_above_hull_meV_per_atom": 34, "magnetic_order": "antiferromagnetic"}, "notes_on_the_results": {"notes": ["In 10²¹ V/m², Vzz comes out as +14.9 (asymmetry 0.00) at Pu. That isn't given as a value, since the f shell may be partly filled, and this calculation can't be relied on for which of its orbitals are filled.", "The remaining notes are on the crystal's structure and ground state.", "The ground state's moments on plutonium are the spins alone, without the orbital moments that spin–orbit coupling brings. The real moments on plutonium, and their order, may be quite different, or they may vanish."]}, "run_times": {"this_property": ["r²SCAN+rVV10 single point with electric field gradients (16 atoms, 192 k-points, spin-polarised): 2.5 min on 16 vCPUs (Intel Xeon)."]}}